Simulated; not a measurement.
{"material": "amorphous Dy₀.₇La₀.₃O₁.₅ on 4H-SiC", "family": "amorphous insulators on GaN and silicon carbide", "design": {"channel": "4H-SiC", "host": "Dy", "guest": "La", "share": 0.3, "nitrogen": 0}, "what": "one periodic stack of partly crystallised Dy₀.₇La₀.₃O₁.₅ and 4H-SiC(0001), with two interfaces", "formula": "Dy25La11C120H24O66Si120", "method": "Quenched from the melt with the learned potential PET-MAD, and partly relaxed in r²SCAN (our DFT code) with the channel's inner planes held. The barriers use this stack's line-up, HSE06 edges for the channel, and dielectric-dependent PBE0 edges for the vibrating glass. The channel is two mirrored halves, whose backs are capped with hydrogen and face each other across a gap.", "check_against_measurements": {"summary": "Barriers for holes were compared with 18 photoemission values from three groups, mostly of simple oxides on GaN. A change of insulator within one group's values was 0.63 eV off, against 1.03 eV for predicting no change, but among the metal oxides alone it was hardly better than predicting no change. Barriers for electrons failed the same check (1.6 eV off, no better than no change), and oxynitrides, the interface's own dipole and the other properties are unchecked.", "properties": {"barrier for holes": {"bar": "missed, with an error in a change of 0.63 eV, where 0.5 was allowed and predicting no change gives 1.03", "least_change_taken_as_resolved": "0.65 eV"}}, "failed": {"barrier for electrons": "an error in a change of 1.63 eV, against a bar of 0.50 and 1.60 for predicting no change"}}, "known_limit": "Against 12 measured cases on GaN and SiC, ten of this method's conduction edges were within about 0.8 eV, as often high as low. MgO's was about 3 eV too low, and that of an oxide of Al and Ti 1.5 eV too high. So a change in the barrier for electrons between insulators was no better than predicting none. Where our DFT code holds a lanthanide's 4f shell in the core, it uses pslibrary's PAW files with an added f projector. That projector was set by agreement with VASP, so a repeat in VASP isn't wholly independent.", "caveats": ["The learned potential treated Dy as Y. DFT has Dy with its 4f shell in the core, so the edges leave out any 4f levels.", "By our own rule, a cell is partly crystallised if its cations' strongest Bragg peak is over half a perfect crystal's. Glassy ones have 0.15 to 0.4 of it, and some lie between.", "The hybrid's gaps of these glasses can miss those of real films by about 2 eV either way. Silica's is 9.9 eV against a measured 8.9 (Afanas'ev and Stesmans, 2000), and MgO's barriers on GaN are 2.3 eV for holes and 0.1 for electrons, against a measured 1.2 and 2.8 (Supardan and colleagues, 2019)."], "caution": "Some of these results are doubtful; see the notes after them.", "quench_ps": 13.8, "partly_crystallised": true, "strongest_bragg_peak_of_the_cations": 0.6, "barriers_ev": {"electrons": 0.585, "holes": 1.746}, "r2scan_gap_at_one_k_point_ev": 1.916, "largest_force_left_ev_angstrom": 0.344, "structure_from_learned_potential": {"lattice_angstrom": [[9.228, 5.328, 0.0], [-9.228, 5.328, 0.0], [0.0, 0.0, 45.493]], "sites_fractional": [["Si", 0.0003, 0.5017, 0.6001], ["Si", 0.1647, 0.8326, 0.6028], ["Si", 0.0015, 0.0036, 0.6038], ["Si", 0.1662, 0.337, 0.603], ["Si", 0.3324, 0.6688, 0.6025], ["Si", 0.3345, 0.1681, 0.6044], ["Si", 0.4982, 0.5026, 0.6039], ["Si", 0.6664, 0.8372, 0.6051], ["Si", 0.5004, 0.0018, 0.6021], ["Si", 0.6664, 0.3353, 0.601], ["Si", 0.8324, 0.6664, 0.6048], ["Si", 0.8313, 0.1693, 0.603], ["C", 0.1669, 0.6693, 0.5875], ["C", 0.3323, 0.0013, 0.5892], ["C", 0.1687, 0.1696, 0.5895], ["C", 0.3329, 0.5014, 0.5886], ["C", 0.5016, 0.8356, 0.5888], ["C", 0.4982, 0.3352, 0.5892], ["C", 0.667, 0.6695, 0.5904], ["C", 0.8331, 0.002, 0.5897], ["C", 0.666, 0.1686, 0.588], ["C", 0.8324, 0.503, 0.5881], ["C", 0.9979, 0.8339, 0.5896], ["C", 0.9989, 0.333, 0.588], ["Si", 0.1671, 0.6675, 0.5468], ["Si", 0.3328, 0.0002, 0.5475], ["Si", 0.1672, 0.1672, 0.5478], ["Si", 0.3333, 0.5, 0.5474], ["Si", 0.5007, 0.8336, 0.5475], ["Si", 0.4996, 0.3335, 0.5474], ["Si", 0.6669, 0.6676, 0.5481], ["Si", 0.833, 1.0, 0.5479], ["Si", 0.6667, 0.1671, 0.5469], ["Si", 0.8326, 0.5005, 0.5469], ["Si", 0.9991, 0.8331, 0.5478], ["Si", 0.9999, 0.3327, 0.5469], ["C", 0.1667, 0.5, 0.5333], ["C", 0.3333, 0.8333, 0.5333], ["C", 0.1667, 1.0, 0.5333], ["C", 0.3333, 0.3333, 0.5333], ["C", 0.5, 0.6667, 0.5333], ["C", 0.5, 0.1667, 0.5333], ["C", 0.6667, 0.5, 0.5333], ["C", 0.8333, 0.8333, 0.5333], ["C", 0.6667, 1.0, 0.5333], ["C", 0.8333, 0.3333, 0.5333], ["C", 0.0, 0.6667, 0.5333], ["C", 0.0, 0.1667, 0.5333], ["Si", 0.1667, 0.5, 0.4917], ["Si", 0.3333, 0.8333, 0.4917], ["Si", 0.1667, 1.0, 0.4917], ["Si", 0.3333, 0.3333, 0.4917], ["Si", 0.5, 0.6667, 0.4917], ["Si", 0.5, 0.1667, 0.4917], ["Si", 0.6667, 0.5, 0.4917], ["Si", 0.8333, 0.8333, 0.4917], ["Si", 0.6667, 1.0, 0.4917], ["Si", 0.8333, 0.3333, 0.4917], ["Si", 0.0, 0.6667, 0.4917], ["Si", 0.0, 0.1667, 0.4917], ["C", 0.1667, 0.6667, 0.4778], ["C", 0.3333, 0.0, 0.4778], ["C", 0.1667, 0.1667, 0.4778], ["C", 0.3333, 0.5, 0.4778], ["C", 0.5, 0.8333, 0.4778], ["C", 0.5, 0.3333, 0.4778], ["C", 0.6667, 0.6667, 0.4778], ["C", 0.8333, 0.0, 0.4778], ["C", 0.6667, 0.1667, 0.4778], ["C", 0.8333, 0.5, 0.4778], ["C", 0.0, 0.8333, 0.4778], ["C", 0.0, 0.3333, 0.4778], ["Si", 0.1667, 0.6667, 0.4363], ["Si", 0.3333, 0.0, 0.4363], ["Si", 0.1667, 0.1667, 0.4363], ["Si", 0.3333, 0.5, 0.4363], ["Si", 0.5, 0.8333, 0.4363], ["Si", 0.5, 0.3333, 0.4363], ["Si", 0.6667, 0.6667, 0.4363], ["Si", 0.8333, 0.0, 0.4363], ["Si", 0.6667, 0.1667, 0.4363], ["Si", 0.8333, 0.5, 0.4363], ["Si", 0.0, 0.8333, 0.4363], ["Si", 0.0, 0.3333, 0.4363], ["C", 1.0, 0.5, 0.4226], ["C", 0.1667, 0.8333, 0.4226], ["C", 0.0, 0.0, 0.4226], ["C", 0.1667, 0.3333, 0.4226], ["C", 0.3333, 0.6667, 0.4226], ["C", 0.3333, 0.1667, 0.4226], ["C", 0.5, 0.5, 0.4226], ["C", 0.6667, 0.8333, 0.4226], ["C", 0.5, 1.0, 0.4226], ["C", 0.6667, 0.3333, 0.4226], ["C", 0.8333, 0.6667, 0.4226], ["C", 0.8333, 0.1667, 0.4226], ["Si", 1.0, 0.5, 0.381], ["Si", 0.1667, 0.8333, 0.381], ["Si", 0.0, 0.0, 0.381], ["Si", 0.1667, 0.3333, 0.381], ["Si", 0.3333, 0.6667, 0.381], ["Si", 0.3333, 0.1667, 0.381], ["Si", 0.5, 0.5, 0.381], ["Si", 0.6667, 0.8333, 0.381], ["Si", 0.5, 1.0, 0.381], ["Si", 0.6667, 0.3333, 0.381], ["Si", 0.8333, 0.6667, 0.381], ["Si", 0.8333, 0.1667, 0.381], ["C", 0.1667, 0.6667, 0.3671], ["C", 0.3333, 0.0, 0.3671], ["C", 0.1667, 0.1667, 0.3671], ["C", 0.3333, 0.5, 0.3671], ["C", 0.5, 0.8333, 0.3671], ["C", 0.5, 0.3333, 0.3671], ["C", 0.6667, 0.6667, 0.3671], ["C", 0.8333, 0.0, 0.3671], ["C", 0.6667, 0.1667, 0.3671], ["C", 0.8333, 0.5, 0.3671], ["C", 0.0, 0.8333, 0.3671], ["C", 0.0, 0.3333, 0.3671], ["H", 0.1667, 0.6667, 0.3436], ["H", 0.3333, 0.0, 0.3436], ["H", 0.1667, 0.1667, 0.3436], ["H", 0.3333, 0.5, 0.3436], ["H", 0.5, 0.8333, 0.3436], ["H", 0.5, 0.3333, 0.3436], ["H", 0.6667, 0.6667, 0.3436], ["H", 0.8333, 0.0, 0.3436], ["H", 0.6667, 0.1667, 0.3436], ["H", 0.8333, 0.5, 0.3436], ["H", 0.0, 0.8333, 0.3436], ["H", 0.0, 0.3333, 0.3436], ["Si", 0.0015, 0.5012, 0.0003], ["Si", 0.1653, 0.8339, 0.0037], ["Si", 0.9974, 0.9998, 0.9996], ["Si", 0.1665, 0.3347, 1.0], ["Si", 0.3352, 0.6759, 0.9991], ["Si", 0.3308, 0.166, 0.9989], ["Si", 0.499, 0.5022, 0.9978], ["Si", 0.6669, 0.8383, 0.998], ["Si", 0.5032, 0.0063, 0.9996], ["Si", 0.6696, 0.3381, 0.0004], ["Si", 0.8355, 0.6679, 0.9992], ["Si", 0.8349, 0.1706, 0.9987], ["C", 0.167, 0.6678, 0.0147], ["C", 0.3345, 0.0028, 0.0139], ["C", 0.166, 0.1667, 0.0134], ["C", 0.3338, 0.5051, 0.0128], ["C", 0.5019, 0.8384, 0.0134], ["C", 0.498, 0.3339, 0.013], ["C", 0.6673, 0.6693, 0.0123], ["C", 0.833, 0.0023, 0.0134], ["C", 0.6686, 0.1705, 0.0139], ["C", 0.8361, 0.5035, 0.0142], ["C", 0.9987, 0.8349, 0.0144], ["C", 0.0008, 0.335, 0.0141], ["Si", 0.1667, 0.6666, 0.0558], ["Si", 0.3336, 0.0006, 0.0555], ["Si", 0.1666, 0.1668, 0.055], ["Si", 0.3337, 0.5012, 0.0546], ["Si", 0.5007, 0.8341, 0.0549], ["Si", 0.4993, 0.3334, 0.0547], ["Si", 0.6665, 0.6671, 0.0544], ["Si", 0.833, 0.0003, 0.0548], ["Si", 0.6671, 0.1671, 0.0551], ["Si", 0.8337, 0.5006, 0.0553], ["Si", 0.9995, 0.8334, 0.0557], ["Si", 0.9999, 0.3333, 0.0552], ["C", 0.1667, 0.5, 0.0691], ["C", 0.3333, 0.8333, 0.0691], ["C", 0.1667, 1.0, 0.0691], ["C", 0.3333, 0.3333, 0.0691], ["C", 0.5, 0.6667, 0.0691], ["C", 0.5, 0.1667, 0.0691], ["C", 0.6667, 0.5, 0.0691], ["C", 0.8333, 0.8333, 0.0691], ["C", 0.6667, 1.0, 0.0691], ["C", 0.8333, 0.3333, 0.0691], ["C", 0.0, 0.6667, 0.0691], ["C", 0.0, 0.1667, 0.0691], ["Si", 0.1667, 0.5, 0.1107], ["Si", 0.3333, 0.8333, 0.1107], ["Si", 0.1667, 1.0, 0.1107], ["Si", 0.3333, 0.3333, 0.1107], ["Si", 0.5, 0.6667, 0.1107], ["Si", 0.5, 0.1667, 0.1107], ["Si", 0.6667, 0.5, 0.1107], ["Si", 0.8333, 0.8333, 0.1107], ["Si", 0.6667, 1.0, 0.1107], ["Si", 0.8333, 0.3333, 0.1107], ["Si", 0.0, 0.6667, 0.1107], ["Si", 0.0, 0.1667, 0.1107], ["C", 0.1667, 0.6667, 0.1246], ["C", 0.3333, 0.0, 0.1246], ["C", 0.1667, 0.1667, 0.1246], ["C", 0.3333, 0.5, 0.1246], ["C", 0.5, 0.8333, 0.1246], ["C", 0.5, 0.3333, 0.1246], ["C", 0.6667, 0.6667, 0.1246], ["C", 0.8333, 0.0, 0.1246], ["C", 0.6667, 0.1667, 0.1246], ["C", 0.8333, 0.5, 0.1246], ["C", 0.0, 0.8333, 0.1246], ["C", 0.0, 0.3333, 0.1246], ["Si", 0.1667, 0.6667, 0.1661], ["Si", 0.3333, 0.0, 0.1661], ["Si", 0.1667, 0.1667, 0.1661], ["Si", 0.3333, 0.5, 0.1661], ["Si", 0.5, 0.8333, 0.1661], ["Si", 0.5, 0.3333, 0.1661], ["Si", 0.6667, 0.6667, 0.1661], ["Si", 0.8333, 0.0, 0.1661], ["Si", 0.6667, 0.1667, 0.1661], ["Si", 0.8333, 0.5, 0.1661], ["Si", 0.0, 0.8333, 0.1661], ["Si", 0.0, 0.3333, 0.1661], ["C", 1.0, 0.5, 0.1798], ["C", 0.1667, 0.8333, 0.1798], ["C", 0.0, 0.0, 0.1798], ["C", 0.1667, 0.3333, 0.1798], ["C", 0.3333, 0.6667, 0.1798], ["C", 0.3333, 0.1667, 0.1798], ["C", 0.5, 0.5, 0.1798], ["C", 0.6667, 0.8333, 0.1798], ["C", 0.5, 1.0, 0.1798], ["C", 0.6667, 0.3333, 0.1798], ["C", 0.8333, 0.6667, 0.1798], ["C", 0.8333, 0.1667, 0.1798], ["Si", 1.0, 0.5, 0.2214], ["Si", 0.1667, 0.8333, 0.2214], ["Si", 0.0, 0.0, 0.2214], ["Si", 0.1667, 0.3333, 0.2214], ["Si", 0.3333, 0.6667, 0.2214], ["Si", 0.3333, 0.1667, 0.2214], ["Si", 0.5, 0.5, 0.2214], ["Si", 0.6667, 0.8333, 0.2214], ["Si", 0.5, 1.0, 0.2214], ["Si", 0.6667, 0.3333, 0.2214], ["Si", 0.8333, 0.6667, 0.2214], ["Si", 0.8333, 0.1667, 0.2214], ["C", 0.1667, 0.6667, 0.2352], ["C", 0.3333, 0.0, 0.2352], ["C", 0.1667, 0.1667, 0.2352], ["C", 0.3333, 0.5, 0.2352], ["C", 0.5, 0.8333, 0.2352], ["C", 0.5, 0.3333, 0.2352], ["C", 0.6667, 0.6667, 0.2352], ["C", 0.8333, 0.0, 0.2352], ["C", 0.6667, 0.1667, 0.2352], ["C", 0.8333, 0.5, 0.2352], ["C", 0.0, 0.8333, 0.2352], ["C", 0.0, 0.3333, 0.2352], ["H", 0.1667, 0.6667, 0.2588], ["H", 0.3333, 0.0, 0.2588], ["H", 0.1667, 0.1667, 0.2588], ["H", 0.3333, 0.5, 0.2588], ["H", 0.5, 0.8333, 0.2588], ["H", 0.5, 0.3333, 0.2588], ["H", 0.6667, 0.6667, 0.2588], ["H", 0.8333, 0.0, 0.2588], ["H", 0.6667, 0.1667, 0.2588], ["H", 0.8333, 0.5, 0.2588], ["H", 0.0, 0.8333, 0.2588], ["H", 0.0, 0.3333, 0.2588], ["O", 0.1619, 0.0103, 0.6969], ["Dy", 0.4816, 0.62, 0.808], ["Dy", 0.7247, 0.6512, 0.8575], ["O", 0.6791, 0.3523, 0.9651], ["O", 0.6043, 0.7668, 0.8478], ["O", 0.67, 0.8472, 0.6415], ["Dy", 0.9138, 0.8851, 0.7989], ["O", 0.489, 0.637, 0.7543], ["O", 0.2913, 0.5595, 0.8439], ["La", 0.1227, 0.1553, 0.9261], ["O", 0.8258, 0.4983, 0.8494], ["O", 0.8345, 0.6576, 0.6412], ["O", 0.5573, 0.1584, 0.6956], ["O", 0.5761, 0.2277, 0.7982], ["Dy", 0.2984, 0.368, 0.8632], ["O", 0.163, 0.3297, 0.9643], ["O", 0.5209, 0.4461, 0.8448], ["La", 0.8594, 0.8583, 0.6778], ["Dy", 0.7164, 0.6743, 0.7395], ["O", 0.143, 0.5543, 0.6925], ["Dy", 0.9868, 0.3485, 0.6682], ["O", 0.2468, 0.7936, 0.7475], ["Dy", 0.3369, 0.1748, 0.8034], ["O", 0.3227, 0.3832, 0.7952], ["O", 0.915, 0.9198, 0.7514], ["O", 0.4527, 0.9237, 0.9064], ["O", 0.6035, 0.4412, 0.7437], ["O", 0.4446, 0.8292, 0.6912], ["Dy", 0.1508, 0.9562, 0.8587], ["La", 0.7913, 0.4786, 0.7961], ["O", 0.9668, 0.1598, 0.6919], ["O", 0.6574, 0.0714, 0.8508], ["O", 0.009, 0.0102, 0.6394], ["O", 0.372, 0.2553, 0.897], ["O", 0.3356, 0.1653, 0.7536], ["O", 0.6682, 0.2708, 0.9104], ["O", 0.3779, 0.0638, 0.8434], ["O", 0.3269, 0.6941, 0.9636], ["O", 0.3405, 0.1699, 0.6407], ["O", 0.0921, 0.6013, 0.9057], ["Dy", 0.348, 0.384, 0.7447], ["Dy", 0.6287, 0.0512, 0.8023], ["O", 0.4987, 0.0141, 0.964], ["Dy", 0.8598, 0.065, 0.8563], ["O", 0.9639, 0.6845, 0.7712], ["Dy", 0.5018, 0.3286, 0.9362], ["Dy", 0.4135, 0.6071, 0.6732], ["O", 0.8382, 0.0164, 0.9058], ["O", 0.4372, 0.8242, 0.8019], ["La", 0.4296, 0.8302, 0.8591], ["La", 0.8732, 0.1152, 0.7409], ["O", 0.0127, 0.5067, 0.9646], ["Dy", 0.5769, 0.2233, 0.7433], ["Dy", 0.19, 0.7584, 0.797], ["O", 0.6686, 0.848, 0.9622], ["Dy", 0.1824, 0.1932, 0.6713], ["O", 0.8457, 0.4334, 0.6884], ["Dy", 0.1884, 0.5108, 0.9359], ["Dy", 0.6719, 0.0698, 0.9294], ["O", 0.9915, 0.9862, 0.964], ["Dy", 0.1167, 0.9118, 0.7413], ["La", 0.3386, 0.9726, 0.6741], ["Dy", 0.467, 0.8218, 0.7386], ["O", 0.3316, 0.6698, 0.6374], ["O", 0.3401, 0.3868, 0.6961], ["O", 0.1793, 0.3666, 0.9025], ["O", 0.7137, 0.9142, 0.7102], ["O", 0.1729, 0.7642, 0.846], ["O", 0.0546, 0.5163, 0.8028], ["O", 0.8503, 0.6753, 0.9634], ["Dy", 0.0558, 0.5249, 0.8562], ["O", 0.9966, 0.5007, 0.6351], ["O", 0.508, 0.0095, 0.6376], ["La", 0.0242, 0.5252, 0.7376], ["O", 0.642, 0.6312, 0.693], ["O", 0.493, 0.4936, 0.9623], ["O", 0.1488, 0.9482, 0.7961], ["O", 0.7146, 0.669, 0.7987], ["La", 0.8583, 0.5102, 0.9268], ["La", 0.2721, 0.8882, 0.9356], ["O", 0.1177, 0.9392, 0.9076], ["O", 0.8333, 0.1738, 0.9634], ["O", 0.4963, 0.5013, 0.6395], ["O", 0.7389, 0.6282, 0.9052], ["O", 0.16, 0.8255, 0.6386], ["O", 0.8164, 0.3357, 0.7563], ["O", 0.8624, 0.076, 0.8015], ["O", 0.8204, 0.1725, 0.6387], ["O", 0.9166, 0.877, 0.848], ["Dy", 0.0142, 0.6491, 0.6699], ["O", 0.1586, 0.3396, 0.6389], ["La", 0.6238, 0.4209, 0.6738], ["La", 0.5812, 0.2566, 0.8624], ["Dy", 0.6578, 0.0141, 0.6724], ["O", 0.167, 0.1655, 0.8387], ["O", 0.6161, 0.036, 0.7543], ["O", 0.9908, 0.2966, 0.8486], ["Dy", 0.0884, 0.3245, 0.8034], ["Dy", 0.8139, 0.8235, 0.9329], ["O", 0.1037, 0.3358, 0.7535], ["O", 0.3232, 0.1532, 0.9624], ["O", 0.9474, 0.7286, 0.7093]]}, "structure_after_r2scan": {"lattice_angstrom": [[9.228, 5.328, 0.0], [-9.228, 5.328, 0.0], [0.0, 0.0, 45.493]], "sites_fractional": [["Si", 0.002, 0.4979, 0.6001], ["Si", 0.1605, 0.8264, 0.603], ["Si", 0.9996, 0.9993, 0.6035], ["Si", 0.1651, 0.3331, 0.6035], ["Si", 0.331, 0.6652, 0.6025], ["Si", 0.3314, 0.1619, 0.605], ["Si", 0.4974, 0.5004, 0.6038], ["Si", 0.6648, 0.8337, 0.6048], ["Si", 0.4966, 0.996, 0.6024], ["Si", 0.6666, 0.3317, 0.5942], ["Si", 0.8306, 0.6656, 0.6042], ["Si", 0.8309, 0.1645, 0.6027], ["C", 0.1658, 0.6657, 0.5875], ["C", 0.3298, 0.9967, 0.5897], ["C", 0.1679, 0.1665, 0.5899], ["C", 0.3317, 0.4978, 0.5888], ["C", 0.4999, 0.8325, 0.5889], ["C", 0.4977, 0.3313, 0.5899], ["C", 0.665, 0.6663, 0.5901], ["C", 0.8319, 0.9985, 0.5895], ["C", 0.6642, 0.1636, 0.588], ["C", 0.8329, 0.5005, 0.5883], ["C", 0.9965, 0.8309, 0.5892], ["C", 0.998, 0.3292, 0.5881], ["Si", 0.1673, 0.6669, 0.5469], ["Si", 0.3317, 0.9987, 0.5478], ["Si", 0.1668, 0.1663, 0.548], ["Si", 0.333, 0.4998, 0.5476], ["Si", 0.5, 0.8328, 0.5476], ["Si", 0.4986, 0.3328, 0.5468], ["Si", 0.6664, 0.6677, 0.5481], ["Si", 0.8333, 0.9994, 0.5478], ["Si", 0.6664, 0.1654, 0.5461], ["Si", 0.8337, 0.5011, 0.5462], ["Si", 0.999, 0.833, 0.5477], ["Si", 0.0004, 0.332, 0.5471], ["C", 0.1667, 0.5, 0.5333], ["C", 0.3333, 0.8333, 0.5333], ["C", 0.1667, 1.0, 0.5333], ["C", 0.3333, 0.3333, 0.5333], ["C", 0.5, 0.6667, 0.5333], ["C", 0.5, 0.1667, 0.5333], ["C", 0.6667, 0.5, 0.5333], ["C", 0.8333, 0.8333, 0.5333], ["C", 0.6667, 1.0, 0.5333], ["C", 0.8333, 0.3333, 0.5333], ["C", 0.0, 0.6667, 0.5333], ["C", 0.0, 0.1667, 0.5333], ["Si", 0.1667, 0.5, 0.4917], ["Si", 0.3333, 0.8333, 0.4917], ["Si", 0.1667, 1.0, 0.4917], ["Si", 0.3333, 0.3333, 0.4917], ["Si", 0.5, 0.6667, 0.4917], ["Si", 0.5, 0.1667, 0.4917], ["Si", 0.6667, 0.5, 0.4917], ["Si", 0.8333, 0.8333, 0.4917], ["Si", 0.6667, 1.0, 0.4917], ["Si", 0.8333, 0.3333, 0.4917], ["Si", 0.0, 0.6667, 0.4917], ["Si", 0.0, 0.1667, 0.4917], ["C", 0.1667, 0.6667, 0.4778], ["C", 0.3333, 0.0, 0.4778], ["C", 0.1667, 0.1667, 0.4778], ["C", 0.3333, 0.5, 0.4778], ["C", 0.5, 0.8333, 0.4778], ["C", 0.5, 0.3333, 0.4778], ["C", 0.6667, 0.6667, 0.4778], ["C", 0.8333, 0.0, 0.4778], ["C", 0.6667, 0.1667, 0.4778], ["C", 0.8333, 0.5, 0.4778], ["C", 0.0, 0.8333, 0.4778], ["C", 0.0, 0.3333, 0.4778], ["Si", 0.1667, 0.6667, 0.4363], ["Si", 0.3333, 0.0, 0.4363], ["Si", 0.1667, 0.1667, 0.4363], ["Si", 0.3333, 0.5, 0.4363], ["Si", 0.5, 0.8333, 0.4363], ["Si", 0.5, 0.3333, 0.4363], ["Si", 0.6667, 0.6667, 0.4363], ["Si", 0.8333, 0.0, 0.4363], ["Si", 0.6667, 0.1667, 0.4363], ["Si", 0.8333, 0.5, 0.4363], ["Si", 0.0, 0.8333, 0.4363], ["Si", 0.0, 0.3333, 0.4363], ["C", 1.0, 0.5, 0.4226], ["C", 0.1667, 0.8333, 0.4226], ["C", 0.0, 0.0, 0.4226], ["C", 0.1667, 0.3333, 0.4226], ["C", 0.3333, 0.6667, 0.4226], ["C", 0.3333, 0.1667, 0.4226], ["C", 0.5, 0.5, 0.4226], ["C", 0.6667, 0.8333, 0.4226], ["C", 0.5, 1.0, 0.4226], ["C", 0.6667, 0.3333, 0.4226], ["C", 0.8333, 0.6667, 0.4226], ["C", 0.8333, 0.1667, 0.4226], ["Si", 1.0, 0.5, 0.381], ["Si", 0.1667, 0.8333, 0.381], ["Si", 0.0, 0.0, 0.381], ["Si", 0.1667, 0.3333, 0.381], ["Si", 0.3333, 0.6667, 0.381], ["Si", 0.3333, 0.1667, 0.381], ["Si", 0.5, 0.5, 0.381], ["Si", 0.6667, 0.8333, 0.381], ["Si", 0.5, 1.0, 0.381], ["Si", 0.6667, 0.3333, 0.381], ["Si", 0.8333, 0.6667, 0.381], ["Si", 0.8333, 0.1667, 0.381], ["C", 0.1667, 0.6667, 0.3671], ["C", 0.3333, 0.0, 0.3671], ["C", 0.1667, 0.1667, 0.3671], ["C", 0.3333, 0.5, 0.3671], ["C", 0.5, 0.8333, 0.3671], ["C", 0.5, 0.3333, 0.3671], ["C", 0.6667, 0.6667, 0.3671], ["C", 0.8333, 0.0, 0.3671], ["C", 0.6667, 0.1667, 0.3671], ["C", 0.8333, 0.5, 0.3671], ["C", 0.0, 0.8333, 0.3671], ["C", 0.0, 0.3333, 0.3671], ["H", 0.1667, 0.6667, 0.3436], ["H", 0.3333, 0.0, 0.3436], ["H", 0.1667, 0.1667, 0.3436], ["H", 0.3333, 0.5, 0.3436], ["H", 0.5, 0.8333, 0.3436], ["H", 0.5, 0.3333, 0.3436], ["H", 0.6667, 0.6667, 0.3436], ["H", 0.8333, 0.0, 0.3436], ["H", 0.6667, 0.1667, 0.3436], ["H", 0.8333, 0.5, 0.3436], ["H", 0.0, 0.8333, 0.3436], ["H", 0.0, 0.3333, 0.3436], ["Si", 0.0042, 0.4999, 0.0004], ["Si", 0.1657, 0.8341, 0.0089], ["Si", 0.0003, 0.0014, 0.9994], ["Si", 0.1644, 0.3322, 0.9999], ["Si", 0.3382, 0.679, 0.9993], ["Si", 0.333, 0.1718, 0.9984], ["Si", 0.4968, 0.505, 0.9987], ["Si", 0.6729, 0.8374, 0.997], ["Si", 0.5089, 0.0055, 0.9995], ["Si", 0.6647, 0.3372, 0.9987], ["Si", 0.8365, 0.6642, 0.9991], ["Si", 0.8358, 0.1721, 0.9989], ["C", 0.1683, 0.669, 0.0149], ["C", 0.3359, 0.0031, 0.0123], ["C", 0.1671, 0.1668, 0.0135], ["C", 0.3309, 0.505, 0.013], ["C", 0.5068, 0.8384, 0.0131], ["C", 0.4982, 0.3366, 0.0131], ["C", 0.6696, 0.6689, 0.0121], ["C", 0.8352, 0.0031, 0.0129], ["C", 0.6687, 0.1723, 0.0135], ["C", 0.8357, 0.4998, 0.0134], ["C", 0.9989, 0.8345, 0.0143], ["C", 0.0013, 0.3342, 0.0144], ["Si", 0.1667, 0.6659, 0.0565], ["Si", 0.3344, 0.0012, 0.0558], ["Si", 0.1667, 0.1672, 0.055], ["Si", 0.3329, 0.5011, 0.0546], ["Si", 0.5025, 0.8341, 0.0547], ["Si", 0.4993, 0.3342, 0.0546], ["Si", 0.6668, 0.6668, 0.0542], ["Si", 0.8334, 0.0007, 0.0545], ["Si", 0.6677, 0.1678, 0.0548], ["Si", 0.8328, 0.4989, 0.0549], ["Si", 0.9987, 0.8332, 0.0563], ["Si", 0.9995, 0.3328, 0.0553], ["C", 0.1667, 0.5, 0.0691], ["C", 0.3333, 0.8333, 0.0691], ["C", 0.1667, 1.0, 0.0691], ["C", 0.3333, 0.3333, 0.0691], ["C", 0.5, 0.6667, 0.0691], ["C", 0.5, 0.1667, 0.0691], ["C", 0.6667, 0.5, 0.0691], ["C", 0.8333, 0.8333, 0.0691], ["C", 0.6667, 1.0, 0.0691], ["C", 0.8333, 0.3333, 0.0691], ["C", 0.0, 0.6667, 0.0691], ["C", 0.0, 0.1667, 0.0691], ["Si", 0.1667, 0.5, 0.1107], ["Si", 0.3333, 0.8333, 0.1107], ["Si", 0.1667, 1.0, 0.1107], ["Si", 0.3333, 0.3333, 0.1107], ["Si", 0.5, 0.6667, 0.1107], ["Si", 0.5, 0.1667, 0.1107], ["Si", 0.6667, 0.5, 0.1107], ["Si", 0.8333, 0.8333, 0.1107], ["Si", 0.6667, 1.0, 0.1107], ["Si", 0.8333, 0.3333, 0.1107], ["Si", 0.0, 0.6667, 0.1107], ["Si", 0.0, 0.1667, 0.1107], ["C", 0.1667, 0.6667, 0.1246], ["C", 0.3333, 0.0, 0.1246], ["C", 0.1667, 0.1667, 0.1246], ["C", 0.3333, 0.5, 0.1246], ["C", 0.5, 0.8333, 0.1246], ["C", 0.5, 0.3333, 0.1246], ["C", 0.6667, 0.6667, 0.1246], ["C", 0.8333, 0.0, 0.1246], ["C", 0.6667, 0.1667, 0.1246], ["C", 0.8333, 0.5, 0.1246], ["C", 0.0, 0.8333, 0.1246], ["C", 0.0, 0.3333, 0.1246], ["Si", 0.1667, 0.6667, 0.1661], ["Si", 0.3333, 0.0, 0.1661], ["Si", 0.1667, 0.1667, 0.1661], ["Si", 0.3333, 0.5, 0.1661], ["Si", 0.5, 0.8333, 0.1661], ["Si", 0.5, 0.3333, 0.1661], ["Si", 0.6667, 0.6667, 0.1661], ["Si", 0.8333, 0.0, 0.1661], ["Si", 0.6667, 0.1667, 0.1661], ["Si", 0.8333, 0.5, 0.1661], ["Si", 0.0, 0.8333, 0.1661], ["Si", 0.0, 0.3333, 0.1661], ["C", 1.0, 0.5, 0.1798], ["C", 0.1667, 0.8333, 0.1798], ["C", 0.0, 0.0, 0.1798], ["C", 0.1667, 0.3333, 0.1798], ["C", 0.3333, 0.6667, 0.1798], ["C", 0.3333, 0.1667, 0.1798], ["C", 0.5, 0.5, 0.1798], ["C", 0.6667, 0.8333, 0.1798], ["C", 0.5, 1.0, 0.1798], ["C", 0.6667, 0.3333, 0.1798], ["C", 0.8333, 0.6667, 0.1798], ["C", 0.8333, 0.1667, 0.1798], ["Si", 1.0, 0.5, 0.2214], ["Si", 0.1667, 0.8333, 0.2214], ["Si", 0.0, 0.0, 0.2214], ["Si", 0.1667, 0.3333, 0.2214], ["Si", 0.3333, 0.6667, 0.2214], ["Si", 0.3333, 0.1667, 0.2214], ["Si", 0.5, 0.5, 0.2214], ["Si", 0.6667, 0.8333, 0.2214], ["Si", 0.5, 1.0, 0.2214], ["Si", 0.6667, 0.3333, 0.2214], ["Si", 0.8333, 0.6667, 0.2214], ["Si", 0.8333, 0.1667, 0.2214], ["C", 0.1667, 0.6667, 0.2352], ["C", 0.3333, 0.0, 0.2352], ["C", 0.1667, 0.1667, 0.2352], ["C", 0.3333, 0.5, 0.2352], ["C", 0.5, 0.8333, 0.2352], ["C", 0.5, 0.3333, 0.2352], ["C", 0.6667, 0.6667, 0.2352], ["C", 0.8333, 0.0, 0.2352], ["C", 0.6667, 0.1667, 0.2352], ["C", 0.8333, 0.5, 0.2352], ["C", 0.0, 0.8333, 0.2352], ["C", 0.0, 0.3333, 0.2352], ["H", 0.1667, 0.6667, 0.2588], ["H", 0.3333, 0.0, 0.2588], ["H", 0.1667, 0.1667, 0.2588], ["H", 0.3333, 0.5, 0.2588], ["H", 0.5, 0.8333, 0.2588], ["H", 0.5, 0.3333, 0.2588], ["H", 0.6667, 0.6667, 0.2588], ["H", 0.8333, 0.0, 0.2588], ["H", 0.6667, 0.1667, 0.2588], ["H", 0.8333, 0.5, 0.2588], ["H", 0.0, 0.8333, 0.2588], ["H", 0.0, 0.3333, 0.2588], ["O", 0.1571, 0.9924, 0.6976], ["Dy", 0.472, 0.5941, 0.8056], ["Dy", 0.7099, 0.6007, 0.8586], ["O", 0.6574, 0.3506, 0.9631], ["O", 0.5349, 0.6519, 0.8537], ["O", 0.6672, 0.841, 0.6412], ["Dy", 0.9037, 0.8448, 0.7996], ["O", 0.4848, 0.6118, 0.7539], ["O", 0.2535, 0.4985, 0.8374], ["La", 0.1234, 0.1452, 0.9256], ["O", 0.8239, 0.4729, 0.8489], ["O", 0.8311, 0.6555, 0.6403], ["O", 0.5457, 0.1241, 0.6972], ["O", 0.575, 0.1986, 0.7973], ["Dy", 0.3257, 0.3677, 0.8621], ["O", 0.1554, 0.3192, 0.9641], ["O", 0.5193, 0.3738, 0.8472], ["La", 0.8488, 0.8455, 0.677], ["Dy", 0.7156, 0.6505, 0.7375], ["O", 0.1189, 0.5367, 0.6936], ["Dy", 0.976, 0.3349, 0.6678], ["O", 0.2454, 0.7737, 0.7495], ["Dy", 0.3435, 0.1523, 0.806], ["O", 0.33, 0.3568, 0.7961], ["O", 0.9116, 0.8981, 0.7527], ["O", 0.4631, 0.9238, 0.9047], ["O", 0.5921, 0.412, 0.7378], ["O", 0.4394, 0.8073, 0.6908], ["Dy", 0.1438, 0.9293, 0.86], ["La", 0.7854, 0.4486, 0.7971], ["O", 0.9537, 0.1425, 0.6918], ["O", 0.6479, 0.0066, 0.8519], ["O", 0.0046, 0.0025, 0.6393], ["O", 0.3793, 0.1756, 0.902], ["O", 0.3318, 0.1387, 0.7558], ["O", 0.7203, 0.2402, 0.9084], ["O", 0.3731, 0.0162, 0.8422], ["O", 0.3311, 0.7043, 0.9642], ["O", 0.3383, 0.1629, 0.6413], ["O", 0.0873, 0.5244, 0.9038], ["Dy", 0.3452, 0.3555, 0.745], ["Dy", 0.6206, 0.0174, 0.8038], ["O", 0.5145, 0.0143, 0.964], ["Dy", 0.8667, 0.0395, 0.8562], ["O", 0.9558, 0.67, 0.773], ["Dy", 0.5005, 0.372, 0.9318], ["Dy", 0.4074, 0.5896, 0.6723], ["O", 0.8616, 0.0063, 0.9064], ["O", 0.4335, 0.7905, 0.8046], ["La", 0.416, 0.7883, 0.8606], ["La", 0.8691, 0.0908, 0.7428], ["O", 0.0313, 0.5073, 0.9652], ["Dy", 0.571, 0.194, 0.7442], ["Dy", 0.1871, 0.741, 0.7991], ["O", 0.6872, 0.8463, 0.9608], ["Dy", 0.1712, 0.1739, 0.6714], ["O", 0.8146, 0.4081, 0.6813], ["Dy", 0.225, 0.5131, 0.9377], ["Dy", 0.6876, 0.0409, 0.9304], ["O", 0.0005, 0.9832, 0.9638], ["Dy", 0.1113, 0.891, 0.7421], ["La", 0.3268, 0.9433, 0.6738], ["Dy", 0.4683, 0.8003, 0.7375], ["O", 0.3292, 0.6634, 0.6375], ["O", 0.3338, 0.3668, 0.6961], ["O", 0.3022, 0.392, 0.9094], ["O", 0.7063, 0.8966, 0.7114], ["O", 0.1656, 0.7319, 0.8482], ["O", 0.0459, 0.4952, 0.8005], ["O", 0.8591, 0.668, 0.9638], ["Dy", 0.038, 0.4912, 0.8564], ["O", 0.9984, 0.4943, 0.635], ["O", 0.5062, 0.0053, 0.6379], ["La", 0.0371, 0.5033, 0.7415], ["O", 0.6294, 0.6179, 0.6928], ["O", 0.4787, 0.5067, 0.9635], ["O", 0.1435, 0.9271, 0.8], ["O", 0.6994, 0.6306, 0.8025], ["La", 0.8629, 0.4649, 0.9288], ["La", 0.3125, 0.948, 0.934], ["O", 0.0863, 0.906, 0.9092], ["O", 0.8361, 0.1801, 0.9636], ["O", 0.4929, 0.4914, 0.6394], ["O", 0.7087, 0.5706, 0.908], ["O", 0.1491, 0.8122, 0.6387], ["O", 0.813, 0.3145, 0.7544], ["O", 0.847, 0.0317, 0.8031], ["O", 0.8136, 0.1635, 0.6383], ["O", 0.902, 0.8387, 0.8496], ["Dy", 0.9898, 0.6276, 0.6704], ["O", 0.1557, 0.332, 0.6397], ["La", 0.5923, 0.3927, 0.6778], ["La", 0.5712, 0.195, 0.8679], ["Dy", 0.654, 0.0059, 0.6731], ["O", 0.1712, 0.1472, 0.8455], ["O", 0.6121, 0.0086, 0.756], ["O", 0.9737, 0.2654, 0.8477], ["Dy", 0.1, 0.3166, 0.8057], ["Dy", 0.8367, 0.8048, 0.9313], ["O", 0.1084, 0.3181, 0.7552], ["O", 0.3296, 0.167, 0.9621], ["O", 0.9283, 0.7108, 0.71]]}, "definitions": "The barrier for holes is the channel's valence edge less the insulator's, and that for electrons is the insulator's conduction edge less the channel's. By our own rule, the glass's valence edge passes over one filled level for every 20 anions, which in oxides usually puts it 0.2 to 0.7 eV under the highest, and with nitrogen can put it further. Its conduction edge passes over up to as many empty levels that are spread over fewer than ten atoms.", "notes_on_the_results": {"caveats": ["Half or more of this design's stacks partly crystallised, so its mean barriers aren't those of a wholly amorphous insulator."]}, "run_times": ["r²SCAN and HSE06 on the channel's crystal in our DFT code (8 atoms): 8 s on 16 vCPUs (Intel Xeon).", "melt, quench and vibrations of the glass with PET-MAD, 6 runs (100 atoms): 828 to 2,396 s each on 4 vCPUs (AMD EPYC, Intel Xeon).", "r²SCAN relaxation of the glass in our DFT code, 6 runs (100 atoms): 415 to 586 s each on 16 vCPUs (AMD EPYC, Intel Xeon).", "levels of the glass in our DFT code, once with HSE06 and twice with dielectric-dependent PBE0, 6 runs (100 atoms): 268 to 704 s each on 16 vCPUs (AMD EPYC, Intel Xeon).", "melt and quench of the insulator on the channel with PET-MAD, 10 runs (270 atoms): 791 to 1,910 s each on 16 vCPUs (AMD EPYC, Intel Xeon).", "r²SCAN relaxation of the stack in our DFT code, 10 runs (366 atoms): 298 to 486 s each on 16 vCPUs (AMD EPYC, Intel Xeon)."]}